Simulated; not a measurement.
{"formula": "CaNiPt3O8", "space_group": "R-3m", "property": "refractive index and optical absorption", "method": {"name": "r²SCAN+U by independent particles, moved to HSE06's gap, without excitons, local fields, phonons or spin–orbit coupling", "program": "dft", "known_error": "We have no test on magnets, and in our tests on 54 other crystals with direct gaps over 1.2 eV, it missed the refractive index measured below the gap by 3% on average."}, "notes": ["In a magnet one shift for all transitions is crude, and those within an ion's own shell, which colour many such crystals, are missing. If p, d or f levels of Pt form a band edge, spin–orbit coupling mixes them, which can brighten a weak or forbidden transition, though not one that parity forbids.", "The onsets share the error of HSE06's gap. In our tests on 44 magnetic insulators of 3d metals, HSE06 missed the measured gap, mostly an edge of absorption, by 0.7 eV on average, and was usually too wide.", "The remaining notes are on the crystal's structure and ground state.", "In our tests on oxides of divalent Mn or Ni, the gap in r²SCAN with a U was mostly too narrow, by up to 1.8 eV.", "r²SCAN+U can choose the wrong magnetic order, or give one to a crystal that really has none."], "structure": {"cell": {"a": 6.175, "c": 16.236}, "sites": [["Ca", "3a", 0, 0, 0], ["Ni", "3b", 0, 0, 0.5], ["Pt", "9d", 0.5, 0, 0.5], ["O", "6c", 0, 0, 0.2259], ["O", "18h", 0.1607, 0.8393, 0.1036]], "relaxed_in": "r²SCAN+U (U = 2.4 eV on Ni)", "starting_structure": "a calculated one, made by putting other elements into a structure from the Materials Project or the Crystallography Open Database and relaxing it with the learned potential PET-OMat"}, "values": {"refractive_index_at_long_wavelengths": 2.19, "electronic_permittivity": 4.81, "refractive_index_at_589_nm": 2.27, "refractive_index_at_589_nm_by_polarisation": {"across c": 2.38, "along c": 2.03}, "birefringence_at_long_wavelengths": 0.316, "birefringence_at_589_nm": 0.357, "abbe_number": 21, "onset_of_direct_absorption_at_1_per_μm_eV": 3.92, "onset_above_band_gap_eV": 0.28, "onset_of_direct_absorption_at_10_per_μm_eV": 4.18, "direct_absorption_at_589_nm_per_μm": 0, "efficiency_of_an_ideal_solar_cell_0.5_μm_thick_by_direct_absorption_percent": 0.3}, "ground_state": {"method": "r²SCAN+U", "program": "dft", "energy_above_hull_meV_per_atom": 12, "magnetic_order": "antiferromagnetic"}, "notes_on_the_results": {"notes": ["Every transition is moved up by 1.39 eV, which makes the least direct gap 3.64 eV, as in HSE06. That is also its band gap.", "The transition across r²SCAN+U's least direct gap is weak: its Kane energy 2|p|²/m is 0.01 eV, as a mean over polarisations (0.02 across c and 0.00 along c). The first transition at that point whose mean Kane energy is 1 eV or more lies 2.02 eV higher.", "The polarisations' onsets lie close together: their spread, from where one reaches 1 per μm to where all do, is 0.02 eV.", "Up to 11 eV, the mean ε₂, smoothed, has peaks of 7.7 at 6.1 eV, 6.2 at 7.1 eV, 5.7 at 7.9 eV and 6.7 at 8.7 eV."]}, "run_times": {"this_property": ["HSE06 single point with band energies (26 atoms, 24 k-points, bands at 4 k-points, spin-polarised): 4.6 min on 16 vCPUs (AMD EPYC).", "r²SCAN+U single point with independent-particle optics, 2 runs (26 atoms, 108 k-points, spin-polarised): 42 s (1 k-point for the optics, 87 empty bands) and 43 min (127 empty bands) on 16 vCPUs (AMD EPYC).", "Together these used 13 vCPU-hours."]}}